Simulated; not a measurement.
{"subject": "A step of wet etching: the Si–N bond of Si(NH₂)F₂–NH₂, attacked in water by HF with H₃O⁺, with 3 further water molecules", "context": "The cluster is a free molecule that stands for one site of silicon nitride, with no lattice to hold it. The etchant is met in acidified HF. Clusters and etchants are crossed systematically, so this needn't be a workable etch, and one step's rate isn't a film's etch rate.", "cluster_smiles": "N[Si:1](F)(F)[NH2:2]", "etchant_smiles": "[FH:3].[OH3+]", "numbered_atoms": "1 is the centre, 2 leaves it, and 3 or an atom like it attacks. Protons on N, O, S and halogens are free to move, so the names are of the starting forms.", "total_charge": 1, "method": {"search": "A learned potential (OrbMol-v2), with a correction for the solvent that we fitted to DFT, searched at random for the complexes, intermediates and saddles, with protons passing directly or by way of the other molecules. It kept only paths on which the named etchant breaks the named bond, though a water may bind the centre too, and which leave the cluster's other bonds whole. So an attack by another of the molecules, on another bond or on a capping group may be faster. Most of that search ran on a quicker network that we taught to copy the potential, which then refined the lowest. All structures are closed shells, so no path by way of radicals, or of the solid's own electrons and holes, was searched.", "structures_and_vibrations": "B3LYP-D4 in PySCF, in a C-PCM continuum of water with SMD's radii (but at least 2 Å for metals), then converged the lowest candidates, followed each saddle downhill to both its ends by relaxations in short steps, and gave the vibrations, by differences of its forces. Its basis is def2-SVP on H to F, and def2-TZVP on heavier atoms without the main groups' f functions, with diffuse functions on N, chalcogens and halogens. Every structure, vibration and energy here is from DFT or beyond. ", "energies": "Final energies are single points by PySCF, in the def2-TZVPD basis with density fitting, in SMD's continuum of water at 25 °C, with SMD18's radii for Br and I and at least 2 Å for each metal. Elements past Kr have def2's scalar-relativistic core potentials, and there is no other relativity, no spin–orbit coupling and no counterpoise correction. The second continuum is C-PCM, with 1.2 times the van der Waals radii (1.32 Å for H, and at least 2.4 Å for metals) and no surface tensions. The values in a vacuum are on the same structures. There most ions with two or more negative charges don't bind their last electrons, which only the basis holds in. CCSD(T) is a composite estimate of its basis limit in a vacuum, with ωB97M-V's solvation energy added: Hartree–Fock in quadruple zeta, MP2's correlation extrapolated from triple and quadruple zeta (both by PySCF), and Psi4's DLPNO-CCSD(T) less its local MP2 in triple zeta, with its normal cut-offs, but for a tight one on pairs and looser ones on triples. The bases are jun-cc-pV(n+d)Z for H, B to F and Al to Cl, cc-pwCVnZ for the d block, and aug-cc-pwCVnZ less its highest diffuse shell for the heavier p block, with core potentials from Cu on. The d block's outer cores and the heavier p block's d shells are correlated, and other cores are frozen. On 14 small reactions of ours, the local approximation was 0.014 eV (0.6% of their mean size) from canonical CCSD(T) on average, and at most 0.04 eV (3%), and bound every complex a little too weakly.", "charges_and_bond_orders": "Charges, Wiberg's bond orders (both in intrinsic atomic orbitals) and frontier levels are ωB97M-V's in SMD. Atoms are numbered by their lines in that point's own structure, and angles are in degrees.", "free_energies": "A free energy adds to each method's energy the zero-point and thermal terms of a rigid rotor and harmonic oscillator, with Grimme's free-rotor entropy for soft modes, at 1 mol/L. Each state is the lowest arrangement that was found for it, with no symmetry number or entropy of conformers, so values are for one bond. Changes of conformer and of hydrogen bonds, the moves of protons away from an intermediate's centre or within the reactants' and products' complexes, and a metal's uptake of water are all taken to be fast.", "barriers_and_rates": "The barrier is the largest rise in free energy along the path, from the separate reactants, their complex, or any intermediate that is reached before that rise's top. B3LYP-D4, with estimated thermal terms, judges which minima off the path are so reached. But where such a minimum seemed deep enough to raise the barrier, and its way in lay within about 30 kJ/mol of that top, ωB97M-V at 25 °C settles it for all methods. Every method's barrier is along the path that is lowest by ωB97M-V, which needn't be its own lowest. Rates are Eyring's, with no tunnelling or recrossing. The continuum is that of pure water at 25 °C at every temperature, which is a rough stand-in for a hot or concentrated bath, and its own entropy is counted in the energy. Bringing molecules together costs a gas's entropy here, so a barrier from the separate reactants probably grows too fast with temperature, by roughly 15 kJ/mol in 100 K, and these rates give no reliable activation energy."}, "known_errors": "These calculations missed their check against measurements, in every method. On 31 measured rates of molecules in water, ωB97M-V's barriers are 13 kJ/mol (17%) off on average, which is over a hundredfold in rate. It orders 49 of 53 clearly different pairs of molecules' rates rightly, but its differences are about as far off as the measured ones are large. Against 19 etch rates of Si, Ge and their compounds, each taken as one site's barrier, it's 27 kJ/mol (30%) off, and orders only 16 of 21 clear pairs rightly, so it doesn't predict selectivities. Its 22 activation energies are 30 kJ/mol (51%) too low on average. No molecule tested an oxidation, fluoride's attack on Si, or any bond of Si or Ge but Si–O, and nothing tested HfO₂, ZrO₂, a low-k film or any III–V compound but AlN. For Si–N bonds, ωB97M-V's barriers are 38 kJ/mol (40%) too low on average against six etch rates of silicon nitride, and they wrongly make it faster than silica in dilute HF. In our own tests, three new searches in place of the one, with an earlier and less thorough way of following them up, moved 102 barriers by 4 kJ/mol (6%) on average, 13 of them by over 10, and by at most 26. Converging and vibrating the structures again in a triple-zeta basis on every atom moved 21 smaller cases' barriers by 1.2 kJ/mol (1.4%) on average, and by at most 4. The forces leave out the grid's response. Adding it, on a finer grid, moved 34 structures' free energies by 0.3 kJ/mol on average (0.4% of a typical barrier), and by at most 3.", "separate_reactants": {"about": "The zero of every level is the cluster alone at 1 mol/L, and the etchant together with its waters at 1 mol/L, each in the continuum. That leaves out the coming together of HF and H₃O⁺ from a dilute bath, whose free energy is +21 kJ/mol by ωB97M-V at 1 mol/L, from three waters round each.", "cluster": {"centre": "Si2", "centre's_charge": 1.96, "centre's_neighbours": [{"atoms": "Si2–N3", "group": "NH₂, which leaves", "length_ang": 1.676, "bond_order": 0.88, "charge": -1.07, "hydrogen_bonds_accepted": 0}, {"atoms": "Si2–N1", "group": "NH₂", "length_ang": 1.676, "bond_order": 0.88, "charge": -1.07, "hydrogen_bonds_accepted": 0, "angle_from_the_leaving_atom": 113}, {"atoms": "Si2–F4", "group": "F", "length_ang": 1.619, "bond_order": 0.61, "charge": -0.59, "hydrogen_bonds_accepted": 0, "angle_from_the_leaving_atom": 105}, {"atoms": "Si2–F5", "group": "F", "length_ang": 1.619, "bond_order": 0.61, "charge": -0.59, "hydrogen_bonds_accepted": 0, "angle_from_the_leaving_atom": 116}], "highest_filled_eV": -10.347, "lowest_empty_eV": 0.839}, "etchant_with_its_waters": {"molecules": "HF + H₃O⁺ + 3 H₂O", "highest_filled_eV": -12.274, "imaginary_modes_counted_as_real_per_cm": ["30i"]}}, "mechanism": "associative: the centre takes a new group, and the bond breaks afterwards", "lowest_path_found": [{"point": "saddle 1", "what": "Between the two ends of its descents, Si2–F6 forms and H15 moves from F6 to O8.", "unstable_mode_per_cm": "134i", "that_mode_mostly_changes": ["Si2–F6", "O8–H15", "F6–H15"], "free_energy_at_25_C_kJ_per_mol": {"ωB97M-V": 9.8, "PBE0-D3(BJ)": 16.4, "r²SCAN-D4": 11.2, "LC-ωPBE-D3(BJ)": 14.8, "CCSD(T)": 10.4, "ωB97M-V in C-PCM": 8.9}, "energy_without_thermal_terms_by_ωB97M-V_kJ_per_mol": -44.7, "centre": "Si2", "centre's_charge": 1.98, "centre's_neighbours": [{"atoms": "Si2–N5", "group": "NH₂, which leaves", "length_ang": 1.661, "bond_order": 0.93, "charge": -1.05, "hydrogen_bonds_accepted": 0}, {"atoms": "Si2–N1", "group": "NH₃", "length_ang": 1.796, "bond_order": 0.6, "charge": -0.82, "hydrogen_bonds_accepted": 0, "angle_from_the_leaving_atom": 119}, {"atoms": "Si2–F3", "group": "F", "length_ang": 1.615, "bond_order": 0.62, "charge": -0.59, "hydrogen_bonds_accepted": 0, "angle_from_the_leaving_atom": 104}, {"atoms": "Si2–F4", "group": "F", "length_ang": 1.6, "bond_order": 0.64, "charge": -0.57, "hydrogen_bonds_accepted": 0, "angle_from_the_leaving_atom": 122}, {"atoms": "Si2–F6", "group": "F", "length_ang": 2.42, "bond_order": 0.13, "charge": -0.59, "hydrogen_bonds_accepted": 2, "angle_from_the_leaving_atom": 78}], "other_changing_bonds": [{"atoms": "F6–H15", "length_ang": 1.154, "bond_order": 0.39}, {"atoms": "O8–H15", "length_ang": 1.194, "bond_order": 0.43}]}, {"point": "intermediate 1", "what": "an adduct", "molecules": "SiH₅N₂F₃ + H₃O⁺ + 3 H₂O", "free_energy_at_25_C_kJ_per_mol": {"ωB97M-V": -55.3, "PBE0-D3(BJ)": -54.7, "r²SCAN-D4": -59.2, "LC-ωPBE-D3(BJ)": -52.5, "CCSD(T)": -58.7, "ωB97M-V in C-PCM": -56.6}, "energy_without_thermal_terms_by_ωB97M-V_kJ_per_mol": -134.9, "note": "It's the same molecule as intermediate 2, but for its conformer and any protons away from the centre, with a like group named as the one that leaves. So no saddle need be crossed between them.", "centre": "Si2", "centre's_charge": 1.99, "centre's_neighbours": [{"atoms": "Si2–N5", "group": "NH₂, which leaves", "length_ang": 1.736, "bond_order": 0.74, "charge": -1.0, "hydrogen_bonds_accepted": 1}, {"atoms": "Si2–N1", "group": "NH₃", "length_ang": 1.951, "bond_order": 0.45, "charge": -0.78, "hydrogen_bonds_accepted": 0, "angle_from_the_leaving_atom": 90}, {"atoms": "Si2–F3", "group": "F", "length_ang": 1.672, "bond_order": 0.55, "charge": -0.63, "hydrogen_bonds_accepted": 0, "angle_from_the_leaving_atom": 93}, {"atoms": "Si2–F4", "group": "F", "length_ang": 1.632, "bond_order": 0.6, "charge": -0.6, "hydrogen_bonds_accepted": 0, "angle_from_the_leaving_atom": 124}, {"atoms": "Si2–F6", "group": "F", "length_ang": 1.634, "bond_order": 0.59, "charge": -0.6, "hydrogen_bonds_accepted": 0, "angle_from_the_leaving_atom": 120}]}, {"point": "intermediate 2", "what": "an adduct", "molecules": "SiH₅N₂F₃ + H₃O⁺ + 3 H₂O", "free_energy_at_25_C_kJ_per_mol": {"ωB97M-V": -58.6, "PBE0-D3(BJ)": -57.4, "r²SCAN-D4": -62.4, "LC-ωPBE-D3(BJ)": -55.7, "CCSD(T)": -63.3, "ωB97M-V in C-PCM": -60.0}, "energy_without_thermal_terms_by_ωB97M-V_kJ_per_mol": -136.5, "note": "It's the same molecule as intermediate 1, but for its conformer and any protons away from the centre, with a like group named as the one that leaves. So no saddle need be crossed between them.", "centre": "Si2", "centre's_charge": 1.97, "centre's_neighbours": [{"atoms": "Si2–N5", "group": "NH₃, which leaves", "length_ang": 1.948, "bond_order": 0.45, "charge": -0.78, "hydrogen_bonds_accepted": 0}, {"atoms": "Si2–N1", "group": "NH₂", "length_ang": 1.712, "bond_order": 0.81, "charge": -1.03, "hydrogen_bonds_accepted": 1, "angle_from_the_leaving_atom": 91}, {"atoms": "Si2–F3", "group": "F", "length_ang": 1.63, "bond_order": 0.6, "charge": -0.59, "hydrogen_bonds_accepted": 0, "angle_from_the_leaving_atom": 87}, {"atoms": "Si2–F4", "group": "F", "length_ang": 1.643, "bond_order": 0.57, "charge": -0.58, "hydrogen_bonds_accepted": 1, "angle_from_the_leaving_atom": 86}, {"atoms": "Si2–F6", "group": "F", "length_ang": 1.688, "bond_order": 0.52, "charge": -0.6, "hydrogen_bonds_accepted": 1, "angle_from_the_leaving_atom": 176}]}, {"point": "saddle 2", "what": "Between the two ends of its descents, H18 moves from O7 to N1.", "unstable_mode_per_cm": "899i", "that_mode_mostly_changes": ["N1–H18", "O7–H18"], "free_energy_at_25_C_kJ_per_mol": {"ωB97M-V": -61.1, "PBE0-D3(BJ)": -63.4, "r²SCAN-D4": -68.5, "LC-ωPBE-D3(BJ)": -61.0, "CCSD(T)": -64.5, "ωB97M-V in C-PCM": -66.7}, "energy_without_thermal_terms_by_ωB97M-V_kJ_per_mol": -128.7, "note": "By ωB97M-V, with the thermal terms, it lies under a neighbouring minimum, and so is no barrier from that side.", "centre": "Si2", "centre's_charge": 2.01, "centre's_neighbours": [{"atoms": "Si2–N5", "group": "NH₃, which leaves", "length_ang": 1.926, "bond_order": 0.48, "charge": -0.79, "hydrogen_bonds_accepted": 0}, {"atoms": "Si2–N1", "group": "NH₂", "length_ang": 1.773, "bond_order": 0.66, "charge": -0.92, "hydrogen_bonds_accepted": 1, "angle_from_the_leaving_atom": 90}, {"atoms": "Si2–F3", "group": "F", "length_ang": 1.621, "bond_order": 0.62, "charge": -0.58, "hydrogen_bonds_accepted": 0, "angle_from_the_leaving_atom": 88}, {"atoms": "Si2–F4", "group": "F", "length_ang": 1.626, "bond_order": 0.61, "charge": -0.59, "hydrogen_bonds_accepted": 0, "angle_from_the_leaving_atom": 87}, {"atoms": "Si2–F6", "group": "F", "length_ang": 1.68, "bond_order": 0.54, "charge": -0.6, "hydrogen_bonds_accepted": 1, "angle_from_the_leaving_atom": 177}], "other_changing_bonds": [{"atoms": "N1–H18", "length_ang": 1.304, "bond_order": 0.42}, {"atoms": "O7–H18", "length_ang": 1.213, "bond_order": 0.42}]}, {"point": "intermediate 3", "what": "an adduct", "molecules": "SiH₆N₂F₃⁺ + 4 H₂O", "free_energy_at_25_C_kJ_per_mol": {"ωB97M-V": -89.1, "PBE0-D3(BJ)": -82.8, "r²SCAN-D4": -88.3, "LC-ωPBE-D3(BJ)": -84.6, "CCSD(T)": -99.2, "ωB97M-V in C-PCM": -98.8}, "energy_without_thermal_terms_by_ωB97M-V_kJ_per_mol": -165.8, "centre": "Si2", "centre's_charge": 2.03, "centre's_neighbours": [{"atoms": "Si2–N5", "group": "NH₃, which leaves", "length_ang": 1.878, "bond_order": 0.53, "charge": -0.78, "hydrogen_bonds_accepted": 0}, {"atoms": "Si2–N1", "group": "NH₃", "length_ang": 1.878, "bond_order": 0.53, "charge": -0.78, "hydrogen_bonds_accepted": 0, "angle_from_the_leaving_atom": 177}, {"atoms": "Si2–F3", "group": "F", "length_ang": 1.624, "bond_order": 0.6, "charge": -0.58, "hydrogen_bonds_accepted": 1, "angle_from_the_leaving_atom": 89}, {"atoms": "Si2–F4", "group": "F", "length_ang": 1.616, "bond_order": 0.62, "charge": -0.59, "hydrogen_bonds_accepted": 0, "angle_from_the_leaving_atom": 92}, {"atoms": "Si2–F6", "group": "F", "length_ang": 1.619, "bond_order": 0.61, "charge": -0.59, "hydrogen_bonds_accepted": 0, "angle_from_the_leaving_atom": 89}]}, {"point": "saddle 3", "what": "Between the two ends of its descents, Si2–O9 forms.", "unstable_mode_per_cm": "40i", "that_mode_mostly_changes": ["Si2–O9"], "free_energy_at_25_C_kJ_per_mol": {"ωB97M-V": -83.6, "PBE0-D3(BJ)": -72.6, "r²SCAN-D4": -79.8, "LC-ωPBE-D3(BJ)": -76.9, "CCSD(T)": -92.1, "ωB97M-V in C-PCM": -94.9}, "energy_without_thermal_terms_by_ωB97M-V_kJ_per_mol": -160.9, "centre": "Si2", "centre's_charge": 2.02, "centre's_neighbours": [{"atoms": "Si2–N5", "group": "NH₃, which leaves", "length_ang": 1.869, "bond_order": 0.54, "charge": -0.78, "hydrogen_bonds_accepted": 0}, {"atoms": "Si2–N1", "group": "NH₃", "length_ang": 1.89, "bond_order": 0.51, "charge": -0.77, "hydrogen_bonds_accepted": 0, "angle_from_the_leaving_atom": 172}, {"atoms": "Si2–F3", "group": "F", "length_ang": 1.625, "bond_order": 0.6, "charge": -0.59, "hydrogen_bonds_accepted": 0, "angle_from_the_leaving_atom": 89}, {"atoms": "Si2–F4", "group": "F", "length_ang": 1.613, "bond_order": 0.62, "charge": -0.59, "hydrogen_bonds_accepted": 0, "angle_from_the_leaving_atom": 95}, {"atoms": "Si2–F6", "group": "F", "length_ang": 1.624, "bond_order": 0.6, "charge": -0.59, "hydrogen_bonds_accepted": 0, "angle_from_the_leaving_atom": 89}, {"atoms": "Si2–O9", "group": "OH₂", "length_ang": 3.161, "bond_order": 0.03, "charge": -0.82, "hydrogen_bonds_accepted": 0, "angle_from_the_leaving_atom": 101}]}, {"point": "intermediate 4", "what": "an adduct", "molecules": "SiH₈N₂OF₃⁺ + 3 H₂O", "free_energy_at_25_C_kJ_per_mol": {"ωB97M-V": -142.7, "PBE0-D3(BJ)": -131.1, "r²SCAN-D4": -140.3, "LC-ωPBE-D3(BJ)": -140.9, "CCSD(T)": -147.6, "ωB97M-V in C-PCM": -150.9}, "energy_without_thermal_terms_by_ωB97M-V_kJ_per_mol": -222.6, "centre": "Si2", "centre's_charge": 1.95, "centre's_neighbours": [{"atoms": "Si2–N5", "group": "NH₃, which leaves", "length_ang": 1.92, "bond_order": 0.47, "charge": -0.76, "hydrogen_bonds_accepted": 0}, {"atoms": "Si2–N1", "group": "NH₃", "length_ang": 1.911, "bond_order": 0.49, "charge": -0.77, "hydrogen_bonds_accepted": 0, "angle_from_the_leaving_atom": 180}, {"atoms": "Si2–F3", "group": "F", "length_ang": 1.679, "bond_order": 0.52, "charge": -0.64, "hydrogen_bonds_accepted": 0, "angle_from_the_leaving_atom": 90}, {"atoms": "Si2–F4", "group": "F", "length_ang": 1.677, "bond_order": 0.53, "charge": -0.64, "hydrogen_bonds_accepted": 0, "angle_from_the_leaving_atom": 89}, {"atoms": "Si2–F6", "group": "F", "length_ang": 1.676, "bond_order": 0.52, "charge": -0.64, "hydrogen_bonds_accepted": 0, "angle_from_the_leaving_atom": 90}, {"atoms": "Si2–O9", "group": "OH₂", "length_ang": 1.826, "bond_order": 0.45, "charge": -0.73, "hydrogen_bonds_accepted": 0, "angle_from_the_leaving_atom": 90}], "imaginary_modes_counted_as_real_per_cm": ["33i"]}, {"point": "saddle 4", "what": "Between the two ends of its descents, H22 moves from O9 to O10.", "unstable_mode_per_cm": "303i", "that_mode_mostly_changes": ["O9–H22", "O10–H22"], "free_energy_at_25_C_kJ_per_mol": {"ωB97M-V": -127.0, "PBE0-D3(BJ)": -120.3, "r²SCAN-D4": -132.9, "LC-ωPBE-D3(BJ)": -127.9, "CCSD(T)": -128.2, "ωB97M-V in C-PCM": -131.2}, "energy_without_thermal_terms_by_ωB97M-V_kJ_per_mol": -203.0, "note": "By ωB97M-V, with the thermal terms, it lies under a neighbouring minimum, and so is no barrier from that side.", "centre": "Si2", "centre's_charge": 1.94, "centre's_neighbours": [{"atoms": "Si2–N5", "group": "NH₃, which leaves", "length_ang": 1.939, "bond_order": 0.47, "charge": -0.76, "hydrogen_bonds_accepted": 0}, {"atoms": "Si2–N1", "group": "NH₃", "length_ang": 1.947, "bond_order": 0.45, "charge": -0.77, "hydrogen_bonds_accepted": 0, "angle_from_the_leaving_atom": 87}, {"atoms": "Si2–F3", "group": "F", "length_ang": 1.696, "bond_order": 0.49, "charge": -0.61, "hydrogen_bonds_accepted": 1, "angle_from_the_leaving_atom": 89}, {"atoms": "Si2–F4", "group": "F", "length_ang": 1.677, "bond_order": 0.54, "charge": -0.63, "hydrogen_bonds_accepted": 0, "angle_from_the_leaving_atom": 89}, {"atoms": "Si2–F6", "group": "F", "length_ang": 1.68, "bond_order": 0.52, "charge": -0.64, "hydrogen_bonds_accepted": 0, "angle_from_the_leaving_atom": 90}, {"atoms": "Si2–O9", "group": "OH", "length_ang": 1.767, "bond_order": 0.53, "charge": -0.79, "hydrogen_bonds_accepted": 1, "angle_from_the_leaving_atom": 177}], "other_changing_bonds": [{"atoms": "O9–H22", "length_ang": 1.262, "bond_order": 0.36}, {"atoms": "O10–H22", "length_ang": 1.156, "bond_order": 0.47}]}, {"point": "intermediate 5", "what": "an adduct", "molecules": "SiH₇N₂OF₃ + H₃O⁺ + 2 H₂O", "free_energy_at_25_C_kJ_per_mol": {"ωB97M-V": -126.5, "PBE0-D3(BJ)": -118.6, "r²SCAN-D4": -129.3, "LC-ωPBE-D3(BJ)": -125.4, "CCSD(T)": -128.7, "ωB97M-V in C-PCM": -127.9}, "energy_without_thermal_terms_by_ωB97M-V_kJ_per_mol": -212.7, "centre": "Si2", "centre's_charge": 1.94, "centre's_neighbours": [{"atoms": "Si2–N5", "group": "NH₃, which leaves", "length_ang": 1.928, "bond_order": 0.46, "charge": -0.76, "hydrogen_bonds_accepted": 0}, {"atoms": "Si2–N1", "group": "NH₃", "length_ang": 1.925, "bond_order": 0.47, "charge": -0.76, "hydrogen_bonds_accepted": 0, "angle_from_the_leaving_atom": 175}, {"atoms": "Si2–F3", "group": "F", "length_ang": 1.69, "bond_order": 0.51, "charge": -0.65, "hydrogen_bonds_accepted": 0, "angle_from_the_leaving_atom": 90}, {"atoms": "Si2–F4", "group": "F", "length_ang": 1.691, "bond_order": 0.52, "charge": -0.65, "hydrogen_bonds_accepted": 0, "angle_from_the_leaving_atom": 88}, {"atoms": "Si2–F6", "group": "F", "length_ang": 1.703, "bond_order": 0.49, "charge": -0.62, "hydrogen_bonds_accepted": 1, "angle_from_the_leaving_atom": 89}, {"atoms": "Si2–O9", "group": "OH", "length_ang": 1.759, "bond_order": 0.54, "charge": -0.85, "hydrogen_bonds_accepted": 1, "angle_from_the_leaving_atom": 91}]}, {"point": "saddle 5", "what": "Between the two ends of its descents, Si2–N5 breaks.", "unstable_mode_per_cm": "140i", "that_mode_mostly_changes": ["Si2–N5"], "free_energy_at_25_C_kJ_per_mol": {"ωB97M-V": -66.6, "PBE0-D3(BJ)": -57.1, "r²SCAN-D4": -67.7, "LC-ωPBE-D3(BJ)": -59.6, "CCSD(T)": -69.3, "ωB97M-V in C-PCM": -66.2}, "energy_without_thermal_terms_by_ωB97M-V_kJ_per_mol": -142.3, "centre": "Si2", "centre's_charge": 2.01, "centre's_neighbours": [{"atoms": "Si2–N5", "group": "NH₃, which leaves", "length_ang": 3.027, "bond_order": 0.06, "charge": -0.86, "hydrogen_bonds_accepted": 1}, {"atoms": "Si2–N1", "group": "NH₃", "length_ang": 1.872, "bond_order": 0.52, "charge": -0.78, "hydrogen_bonds_accepted": 0, "angle_from_the_leaving_atom": 69}, {"atoms": "Si2–F3", "group": "F", "length_ang": 1.621, "bond_order": 0.61, "charge": -0.59, "hydrogen_bonds_accepted": 0, "angle_from_the_leaving_atom": 173}, {"atoms": "Si2–F4", "group": "F", "length_ang": 1.677, "bond_order": 0.52, "charge": -0.61, "hydrogen_bonds_accepted": 1, "angle_from_the_leaving_atom": 82}, {"atoms": "Si2–F6", "group": "F", "length_ang": 1.672, "bond_order": 0.54, "charge": -0.63, "hydrogen_bonds_accepted": 0, "angle_from_the_leaving_atom": 84}, {"atoms": "Si2–O9", "group": "OH", "length_ang": 1.683, "bond_order": 0.69, "charge": -0.84, "hydrogen_bonds_accepted": 1, "angle_from_the_leaving_atom": 77}], "other_imaginary_modes_counted_as_real_per_cm": ["97i"]}, {"point": "the products' complex", "molecules": "SiH₄NOF₃ + NH₄⁺ + 3 H₂O", "free_energy_at_25_C_kJ_per_mol": {"ωB97M-V": -148.2, "PBE0-D3(BJ)": -139.8, "r²SCAN-D4": -149.2, "LC-ωPBE-D3(BJ)": -142.8, "CCSD(T)": -155.3, "ωB97M-V in C-PCM": -158.1}, "energy_without_thermal_terms_by_ωB97M-V_kJ_per_mol": -230.3, "centre": "Si2", "centre's_charge": 2.01, "centre's_neighbours": [{"atoms": "Si2–N5", "group": "NH₄, which leaves", "length_ang": 4.174, "bond_order": 0, "charge": -0.62, "hydrogen_bonds_accepted": 0}, {"atoms": "Si2–N1", "group": "NH₃", "length_ang": 1.938, "bond_order": 0.45, "charge": -0.77, "hydrogen_bonds_accepted": 0}, {"atoms": "Si2–F3", "group": "F", "length_ang": 1.686, "bond_order": 0.54, "charge": -0.61, "hydrogen_bonds_accepted": 1}, {"atoms": "Si2–F4", "group": "F", "length_ang": 1.628, "bond_order": 0.6, "charge": -0.6, "hydrogen_bonds_accepted": 0}, {"atoms": "Si2–F6", "group": "F", "length_ang": 1.631, "bond_order": 0.59, "charge": -0.6, "hydrogen_bonds_accepted": 0}, {"atoms": "Si2–O9", "group": "OH", "length_ang": 1.639, "bond_order": 0.75, "charge": -0.91, "hydrogen_bonds_accepted": 1}]}], "barrier": {"at_25_C_kJ_per_mol": {"ωB97M-V": 76.2, "PBE0-D3(BJ)": 74.0, "r²SCAN-D4": 72.6, "LC-ωPBE-D3(BJ)": 81.3, "CCSD(T)": 78.3, "ωB97M-V in C-PCM": 84.7}, "range_over_the_methods_kJ_per_mol": 12.1, "that_range_as_percent_of_ωB97M-V's_barrier": 16, "by_ωB97M-V_it_runs": "from intermediate 4 to saddle 5", "its_parts_by_ωB97M-V_kJ_per_mol": {"energy_in_a_vacuum": 104.2, "the_continuum": -24.0, "zero_point_energy": -5.5, "thermal_enthalpy": -1.7, "minus_T_times_entropy": 3.1}, "the_same_rise_by_the_structures'_B3LYP-D4_kJ_per_mol": 75.9}, "rates": [{"celsius": 25, "barrier_by_ωB97M-V_kJ_per_mol": 76.2, "log10_of_the_rate_per_second_with_1_mol_per_L_of_etchant_with_its_parts_together": {"ωB97M-V": -0.5, "PBE0-D3(BJ)": -0.2, "r²SCAN-D4": 0.1, "LC-ωPBE-D3(BJ)": -1.5, "CCSD(T)": -0.9, "ωB97M-V in C-PCM": -2.0}}, {"celsius": 80, "barrier_by_ωB97M-V_kJ_per_mol": 76.6, "log10_of_the_rate_per_second_with_1_mol_per_L_of_etchant_with_its_parts_together": {"ωB97M-V": 1.5, "PBE0-D3(BJ)": 1.9, "r²SCAN-D4": 2.1, "LC-ωPBE-D3(BJ)": 0.8, "CCSD(T)": 1.2, "ωB97M-V in C-PCM": 0.3}}], "no_reactants'_complex": "By ωB97M-V at 25 °C, the lowest that was found lies above both the separate reactants and a saddle or held point that leads on from it, so it's left out, and the path starts from the separate reactants.", "another_path": {"mechanism": "associative: the centre takes a new group, and the bond breaks afterwards", "points": [{"point": "held point 1", "what": "No lower saddle was found for this part, in which Si2–F6 forms and H15 moves from F6 to O10. In its place this is the structure relaxed with Si2–F6 held apart, from which DFT falls to the bonded side when it's let go.", "force_left_on_that_bond_eV_per_ang": 0.01, "free_energy_at_25_C_kJ_per_mol": {"ωB97M-V": 13.2, "PBE0-D3(BJ)": 13.9, "r²SCAN-D4": 12.5, "LC-ωPBE-D3(BJ)": 16.9, "CCSD(T)": 11.8, "ωB97M-V in C-PCM": 6.7}, "energy_without_thermal_terms_by_ωB97M-V_kJ_per_mol": -46.5, "centre": "Si2", "centre's_charge": 2.03, "centre's_neighbours": [{"atoms": "Si2–N5", "group": "NH₃, which leaves", "length_ang": 1.798, "bond_order": 0.59, "charge": -0.83, "hydrogen_bonds_accepted": 0}, {"atoms": "Si2–N1", "group": "NH₂", "length_ang": 1.651, "bond_order": 0.93, "charge": -1.06, "hydrogen_bonds_accepted": 0, "angle_from_the_leaving_atom": 116}, {"atoms": "Si2–F3", "group": "F", "length_ang": 1.592, "bond_order": 0.66, "charge": -0.57, "hydrogen_bonds_accepted": 0, "angle_from_the_leaving_atom": 102}, {"atoms": "Si2–F4", "group": "F", "length_ang": 1.591, "bond_order": 0.67, "charge": -0.56, "hydrogen_bonds_accepted": 0, "angle_from_the_leaving_atom": 104}, {"atoms": "Si2–F6", "group": "FH", "length_ang": 3.28, "bond_order": 0, "charge": -0.59, "hydrogen_bonds_accepted": 1, "angle_from_the_leaving_atom": 77}]}, "intermediate 2", "saddle 2", "intermediate 3", "saddle 3", "intermediate 4", "saddle 4", "intermediate 5", "saddle 5", "the products' complex"], "barrier_at_25_C_kJ_per_mol": {"ωB97M-V": 76.2, "PBE0-D3(BJ)": 74.0, "r²SCAN-D4": 72.6, "LC-ωPBE-D3(BJ)": 81.3, "CCSD(T)": 78.3, "ωB97M-V in C-PCM": 84.7}}, "net_reaction": {"about": "That bond's reaction with the neutral reagent, between separate molecules in the continuum with no explicit water, each at 1 mol/L but for water, which is pure. Against eight measured equilibria, ωB97M-V's net reactions are 28 kJ/mol (109%) too favourable for the four in which HF replaces a borate's OH, and 6 (47%) off on average for the rest. Against the NBS tables (Wagman et al., J. Phys. Chem. Ref. Data 11, Suppl. 2, 1982), ωB97M-V in SMD hydrates a lone HF 14 kJ/mol (43%) too weakly, and a water 4 kJ/mol (16%) too strongly, which by itself makes the side with HF too high.", "smiles": "F + N[Si](N)(F)F >> N + N[Si](F)(F)F", "free_energy_at_25_C_kJ_per_mol": {"ωB97M-V": -63.4, "PBE0-D3(BJ)": -60.2, "r²SCAN-D4": -68.9, "LC-ωPBE-D3(BJ)": -58.2, "CCSD(T)": -66.0, "ωB97M-V in C-PCM": -66.0}, "energy_without_thermal_terms_by_ωB97M-V_kJ_per_mol": -60.9}, "other_saddles_or_held_points": {"about": "These are the structures' own B3LYP-D4 energies, with no thermal terms, above the separate reactants. None is on the paths above.", "list": [{"between": ["intermediate 4", "an adduct"], "is_a_saddle": true, "energy_kJ_per_mol": -121.8, "changing_bonds_ang": ["Si–F 2.37", "F–H 1.05", "O–H 1.34"]}, {"between": ["intermediate 5", "an adduct"], "is_a_saddle": true, "energy_kJ_per_mol": -120.5, "changing_bonds_ang": ["Si–F 2.48", "F–H 1.04", "O–H 1.34"]}, {"between": ["the products' complex", "intermediate 4"], "is_a_saddle": true, "energy_kJ_per_mol": -106.7, "changing_bonds_ang": ["Si–N 3.01", "O–H 1.42", "O–H 1.07"]}, {"between": ["an adduct", "an adduct"], "is_a_saddle": true, "energy_kJ_per_mol": -95.8, "changing_bonds_ang": ["N–H 1.70", "O–H 1.21", "O–H 1.21", "O–H 1.02"]}, {"between": ["an adduct", "an adduct"], "is_a_saddle": true, "energy_kJ_per_mol": -79.6, "changing_bonds_ang": ["O–H 1.20", "O–H 1.21"]}, {"between": ["the reactants' complex", "an adduct"], "is_a_saddle": false, "energy_kJ_per_mol": -42.0, "changing_bonds_ang": ["Si–O 3.37"]}]}, "starts_in_the_search": 7930, "series": ["Si–NH₂, with NH₂ or F on the centre, in which what changes is the number of F groups on the centre", "Si(NH₂)F₂–NH₂ with each etchant"], "structures_ang": {"the separate cluster": ["N -0.305 1.203 0.773", "Si 0.489 -0.055 0.002", "N -0.561 -1.105 -0.774", "F 1.579 0.360 -1.120", "F 1.455 -0.704 1.128", "H -1.067 1.712 0.331", "H 0.102 1.713 1.554", "H -1.418 -1.436 -0.336", "H -0.275 -1.687 -1.558"], "saddle 1": ["N 0.306 0.120 -0.674", "Si 1.132 0.857 0.741", "F 1.920 2.062 0.009", "F 0.013 1.668 1.546", "N 2.336 0.010 1.511", "F -0.120 -0.926 1.795", "O -2.515 0.790 -0.582", "O -2.439 -0.589 1.669", "O 1.563 0.942 -3.062", "O 0.282 -2.723 -0.252", "H 0.745 0.433 -1.576", "H 0.342 -0.924 -0.658", "H 2.176 -0.799 2.103", "H 3.302 0.327 1.485", "H -1.261 -0.756 1.771", "H -3.098 0.451 -1.282", "H -0.703 0.379 -0.720", "H -2.727 1.735 -0.506", "H -2.763 -0.062 2.420", "H -2.576 -0.036 0.842", "H 1.686 1.904 -3.099", "H 1.072 0.728 -3.871", "H 1.147 -3.160 -0.283", "H 0.179 -2.432 0.674"], "intermediate 1": ["N -0.321 -2.178 0.311", "Si -0.510 -0.983 1.842", "F -0.762 0.053 3.130", "F -1.237 -2.221 2.617", "N 1.205 -0.710 1.839", "F -1.489 -0.092 0.884", "O 0.042 2.843 -0.259", "O 1.764 0.956 -0.181", "O -1.496 1.406 -2.063", "O 0.553 -0.431 -1.982", "H 0.299 -2.975 0.491", "H 0.040 -1.691 -0.527", "H -2.339 1.062 -1.726", "H 1.589 -0.295 2.689", "H 1.117 1.760 -0.136", "H -1.226 -2.578 0.042", "H -0.607 2.418 -0.870", "H -0.433 2.973 0.577", "H 1.817 -1.468 1.533", "H 1.411 0.402 -0.965", "H -1.721 1.852 -2.896", "H 1.576 0.367 0.649", "H 0.944 -0.634 -2.846", "H -0.215 0.167 -2.154"], "intermediate 2": ["N -1.373 -0.914 -0.875", "Si 0.171 -1.606 -0.621", "F 0.518 -3.195 -0.715", "F 1.505 -0.671 -0.409", "N 0.562 -1.501 -2.527", "F -0.046 -1.710 1.050", "O -1.216 1.937 -0.682", "O 2.370 1.537 1.125", "O -0.952 0.130 2.878", "O -0.085 2.180 1.594", "H -2.066 -1.002 -0.133", "H -1.824 -0.961 -1.788", "H -0.073 -2.072 -3.097", "H 0.505 -0.544 -2.893", "H -0.711 -0.602 2.272", "H -1.245 0.954 -0.814", "H 1.510 -1.832 -2.735", "H -0.670 2.280 -1.408", "H 2.879 1.314 1.921", "H 2.255 0.695 0.646", "H -0.469 1.398 2.138", "H -1.918 0.093 2.959", "H 0.905 1.965 1.451", "H -0.532 2.129 0.664"], "saddle 2": ["N 0.085 -1.633 0.144", "Si 0.662 -0.643 1.497", "F 1.037 -1.295 2.933", "F 0.694 0.972 1.318", "N -1.146 -0.433 2.128", "F 2.254 -0.757 0.973", "O -0.984 -0.198 -1.625", "O 3.171 0.682 -1.261", "O 0.871 1.415 -2.538", "O -2.699 1.015 0.061", "H -0.669 -2.291 0.368", "H 0.828 -2.168 -0.315", "H -1.755 0.046 1.440", "H -1.171 0.140 2.980", "H 3.735 0.114 -1.808", "H -1.659 0.327 -1.115", "H -1.602 -1.320 2.373", "H -0.442 -0.890 -0.789", "H 2.934 0.135 -0.488", "H 0.716 2.343 -2.306", "H -0.297 0.456 -1.977", "H 1.718 1.169 -2.083", "H -2.636 1.981 0.144", "H -3.645 0.832 -0.052"], "intermediate 3": ["N -0.369 -0.994 2.254", "Si -0.706 0.672 1.457", "F -1.360 -0.091 0.181", "F -1.687 1.100 2.667", "N -0.983 2.313 0.586", "F 0.870 1.021 1.568", "O -0.955 -1.439 -2.399", "O 1.479 -0.498 -1.597", "O 0.810 2.195 -1.605", "O 1.693 -2.095 0.660", "H -1.207 -1.585 2.315", "H 0.350 -1.522 1.704", "H -0.397 2.363 -0.281", "H -0.723 3.117 1.169", "H 2.173 -0.687 -2.247", "H -0.003 -0.906 3.210", "H -1.431 -1.199 -1.587", "H -1.033 -2.404 -2.456", "H -1.960 2.457 0.306", "H 0.651 -0.891 -1.974", "H 1.081 1.246 -1.645", "H 0.444 2.390 -2.481", "H 1.589 -3.011 0.361", "H 1.673 -1.552 -0.164"], "saddle 3": ["N -2.400 1.782 0.504", "Si -0.558 1.444 0.249", "F -0.344 1.702 1.839", "F -0.336 2.784 -0.621", "N 1.225 0.895 0.135", "F -0.973 0.173 -0.671", "O 1.805 -0.153 -2.512", "O 0.784 -1.729 1.256", "O -1.809 -0.939 1.906", "O 1.130 -2.585 -1.303", "H -2.927 1.828 -0.376", "H -2.587 2.653 1.014", "H 1.344 0.015 0.673", "H 1.885 1.582 0.513", "H -0.915 -1.315 1.734", "H -2.806 1.015 1.057", "H 1.218 0.149 -3.223", "H 1.343 -1.757 -1.791", "H 1.512 0.672 -0.837", "H 1.299 -2.282 1.861", "H -1.808 -0.741 2.854", "H 2.696 -0.129 -2.895", "H 0.328 -2.928 -1.725", "H 0.892 -2.134 0.357"], "intermediate 4": ["N -0.459 -1.501 0.794", "Si -1.165 0.264 0.607", "F -2.275 -0.291 -0.523", "F -2.223 0.008 1.884", "N -1.874 2.037 0.408", "F 0.027 0.869 1.618", "O 2.520 0.463 -0.422", "O -0.472 -0.473 -3.139", "O -0.023 0.574 -0.784", "O 2.427 -1.478 1.509", "H -0.519 -2.037 -0.078", "H 0.535 -1.512 1.082", "H -1.405 2.570 -0.331", "H -1.778 2.583 1.271", "H 0.064 -0.058 -3.834", "H -0.977 -2.036 1.498", "H 2.607 -0.207 0.300", "H 2.902 1.280 -0.066", "H -2.872 2.026 0.175", "H -1.390 -0.361 -3.433", "H -0.223 0.180 -1.691", "H 0.987 0.577 -0.630", "H 2.632 -1.196 2.415", "H 2.954 -2.280 1.370"], "saddle 4": ["N -0.391 2.214 -1.454", "Si 0.214 1.134 0.048", "F 0.228 -0.189 -1.014", "F 0.849 0.208 1.295", "N 2.022 1.560 -0.509", "F 0.188 2.525 0.989", "O -0.633 -3.161 1.375", "O 1.296 -2.669 -0.466", "O -1.463 0.761 0.461", "O -2.363 -1.483 0.491", "H -1.415 2.215 -1.502", "H -0.062 1.870 -2.363", "H 2.253 1.211 -1.446", "H 2.701 1.134 0.131", "H 1.021 -1.755 -0.682", "H -0.106 3.197 -1.384", "H -1.687 -2.148 0.888", "H 0.143 -3.036 0.765", "H 2.218 2.566 -0.508", "H 2.200 -2.586 -0.124", "H -1.821 1.275 1.201", "H -1.926 -0.413 0.495", "H -0.308 -2.927 2.259", "H -3.157 -1.505 1.052"], "intermediate 5": ["N -1.529 -0.214 -0.811", "Si -0.074 0.996 -1.162", "F 0.042 0.432 -2.751", "F -1.226 2.147 -1.619", "N 1.279 2.322 -1.519", "F -0.152 1.539 0.451", "O -1.136 -2.888 0.738", "O 0.124 0.430 2.933", "O 1.139 -0.171 -0.655", "O 0.967 -1.502 1.437", "H -2.230 0.216 -0.198", "H -1.258 -1.100 -0.364", "H 1.314 2.576 -2.511", "H 2.217 2.000 -1.262", "H 0.793 0.865 3.486", "H -2.018 -0.462 -1.676", "H 0.173 -2.102 1.262", "H -0.950 -3.761 0.356", "H 1.111 3.190 -0.999", "H 0.007 1.013 2.154", "H 1.472 -0.724 -1.377", "H -1.817 -3.044 1.412", "H 1.079 -0.938 0.541", "H 0.674 -0.818 2.133"], "saddle 5": ["N 2.738 0.647 -0.555", "Si 1.553 1.075 0.830", "F 2.200 2.407 1.488", "F 0.656 1.871 -0.343", "N 0.602 -1.363 -0.692", "F 2.401 -0.034 1.750", "O -2.707 -2.195 0.477", "O -2.203 0.330 0.527", "O 0.116 0.674 1.610", "O -1.601 1.160 -1.823", "H 2.814 1.371 -1.277", "H 2.322 -0.197 -0.989", "H 0.922 -2.106 -1.318", "H -0.253 -0.986 -1.106", "H -2.397 -0.674 0.518", "H 3.681 0.406 -0.233", "H -1.891 -2.718 0.535", "H -0.747 1.553 -1.557", "H 0.323 -1.821 0.178", "H -1.302 0.471 0.985", "H 0.221 0.075 2.365", "H -3.248 -2.486 1.230", "H -2.134 1.898 -2.159", "H -2.066 0.644 -0.441"], "the products' complex": ["N -2.515 -0.347 1.581", "Si -1.736 0.702 0.150", "F -1.153 1.594 -1.157", "F -3.027 1.685 0.281", "N 1.304 -1.899 -1.040", "F -1.905 -0.617 -0.794", "O 1.857 2.005 0.187", "O 0.915 -1.474 1.714", "O -0.405 0.897 1.087", "O 1.269 0.706 -2.189", "H -1.949 -1.172 1.808", "H -3.454 -0.690 1.352", "H 1.310 -0.966 -1.510", "H 0.513 -2.451 -1.389", "H 1.723 -1.320 2.226", "H -2.604 0.192 2.449", "H 1.844 1.646 -0.729", "H 1.859 2.968 0.082", "H 2.175 -2.397 -1.252", "H 0.482 -0.594 1.643", "H 0.380 1.397 0.726", "H 0.352 1.039 -2.125", "H 1.554 0.870 -3.101", "H 1.210 -1.774 -0.001"], "held point 1": ["N -1.554 2.115 0.714", "Si -2.299 0.687 0.350", "F -2.858 0.554 -1.134", "F -3.512 0.429 1.346", "N -1.274 -0.783 0.499", "F 0.341 1.471 -1.432", "O 2.574 -1.668 -1.120", "O -0.007 -1.189 -1.992", "O 0.803 -0.167 2.299", "O 2.060 0.718 0.022", "H -0.788 2.484 0.153", "H -1.806 2.685 1.518", "H -0.516 -0.651 1.214", "H -0.804 -1.030 -0.412", "H 1.119 1.152 -0.766", "H 1.696 -1.663 -1.566", "H -1.816 -1.613 0.778", "H 3.226 -1.674 -1.838", "H 0.074 -0.228 -2.161", "H -0.518 -1.553 -2.731", "H 1.273 -0.877 2.766", "H 0.566 0.480 2.983", "H 1.651 0.463 0.886", "H 2.369 -0.142 -0.377"]}, "run_times": ["search by a learned potential (OrbMol-v2) plus a model of solvation (24 atoms): 390 s on 32 vCPUs (AMD EPYC).", "convergence of saddles, with the descents to their ends, by B3LYP-D4 in C-PCM water, in PySCF, 14 runs (24 atoms): 198 to 820 s each on 8 vCPUs (AMD EPYC, Intel Xeon).", "relaxation of the lowest candidates by B3LYP-D4 in C-PCM water, in PySCF, 7 runs (24 atoms): 224 to 476 s each on 8 vCPUs (AMD EPYC, Intel Xeon).", "vibrations by B3LYP-D4 in C-PCM water, in PySCF, 13 runs (24 atoms): 409 to 637 s each on 16 vCPUs (AMD EPYC, Intel Xeon).", "def2-TZVPD single points in PySCF, in four functionals in SMD water, and in ωB97M-V also in C-PCM and a vacuum, 23 runs (2 to 24 atoms): 11 to 764 s each on 4 vCPUs (AMD EPYC, Intel Xeon).", "search by a learned potential (OrbMol-v2) plus a model of solvation, 4 runs (2 to 9 atoms): 11 to 204 s each on 4 vCPUs (AMD EPYC).", "relaxation of the lowest candidates by B3LYP-D4 in C-PCM water, in PySCF, 5 runs (2 to 15 atoms): 12 to 165 s each on 4 vCPUs (AMD EPYC, Intel Xeon).", "vibrations by B3LYP-D4 in C-PCM water, in PySCF, 5 runs (2 to 15 atoms): 7 to 311 s each on 4 vCPUs (AMD EPYC).", "search by a learned potential (OrbMol-v2) plus a model of solvation (15 atoms): 392 s on 16 vCPUs (AMD EPYC)."]}